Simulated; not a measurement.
{"formula": "CrBr3", "space_group": "R-3", "property": "the optical frequencies, with the atoms that move in each", "method": {"name": "lattice dynamics at Γ, starting from the crystal as relaxed in RPBE", "program": "our DFT code", "run_in": "RPBE", "as_run": ["Our DFT code calculated the vibrations at Γ by perturbation theory in RPBE, for the relaxed crystal, in its magnetic order."], "in_general": "The harmonic frequencies at the zone centre of the primitive cell are calculated in the ground state's own method and magnetic order, for a metal or an insulator. They leave out the longitudinal shift, anharmonicity and the rest of the zone, so they can't show that a crystal is stable. Against 15 or more crystals' measurements, r²SCAN's and HSE06's highest frequency was typically 2 or 3% off, more if soft. Our DFT code gives the force constants, or VASP the forces on displaced atoms, from which our own scripts take them. The scripts impose the crystal's symmetry and the acoustic sum rule, and find the modes.", "caveats": ["It is sometimes given in P3, a subgroup of this structure's R-3."]}, "notes": ["Our DFT code calculated the vibrations at Γ by perturbation theory in RPBE, for the relaxed crystal, in its magnetic order."], "caution": "Some of these results are doubtful; see the notes after them.", "structure": {"cell": {"a": 6.581, "c": 23.311}, "sites": [["Cr", "6c", 0, 0, 0.1667], ["Br", "18f", -0.0305, 0.3029, 0.1045]], "relaxed_in": "RPBE", "starting_structure": "a measured one from the Crystallography Open Database"}, "values": {"lowest_optical_vibration_at_Γ_in_cm⁻¹": 62, "highest_vibration_at_Γ_without_the_longitudinal_shift_in_cm⁻¹": 279}, "notes_on_the_results": {"notes": ["Optical vibrations at Γ in cm⁻¹, each with the element that has the largest share of its kinetic energy: 62 (×2, 100% Br), 69 (98% Br), 87 (100% Br), 95 (×2, 97% Br), 111 (78% Br), 126 (×2, 96% Br), 137 (×2, 100% Br), 137 (×2, 90% Br), 161 (100% Br), 163 (100% Br), 204 (78% Cr), 221 (×2, 79% Cr), 245 (×2, 87% Cr), 279 (80% Cr). In a polar crystal these are the transverse frequencies.", "Each element's frequency in cm⁻¹, if one of its atoms moved in every primitive cell, all in step, with the other atoms held, as a root mean square over sites and directions: Cr 218 and Br 121. The root mean square of all the frequencies at Γ, with the three acoustic ones as zero, is 151 cm⁻¹."], "on_the_method": {"caveats": ["Its layers, chains or molecules are all but unbound in this functional, so its volume probably depends on where the relaxation stopped."]}}, "run_times": {"this_calculation": ["Our DFT code, RPBE DFPT Γ-point phonons with their ground state (8 atoms, 81 k-points, spin-polarised): 28 s on 16 vCPUs (AMD EPYC)."]}}